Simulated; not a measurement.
{"formula": "MgCd3O4", "space_group": "Pmmm", "property": "point defect", "of": {"defect": "Cl on O's site", "site": ["O", "2s", 0.5, 0, 0.2247]}, "method": {"name": "HSE06 supercell at one k-point, with the atoms held where r²SCAN left them after a search in PBEsol, and corrected for its size", "program": "VASP 6.6.1, with our DFT code for the band gap and the permittivities, and pydefect 0.10.1 for the correction"}, "notes": ["Charges from +1 to −1 were calculated, in a supercell of 80 atoms whose images lie 10.3 Å apart. There, at one mean-value k-point, away from Γ, VASP relaxed twelve defect structures with PBEsol, and then, with r²SCAN, the best at each charge that the defect held. A relaxation stops, often at its first step in the second functional, once it is predicted to gain under 4 meV more in the first or 8 meV in the second, and that gain is counted. One that runs out of steps may have up to 50 meV left. The size correction (after Kumagai and Oba) uses a static permittivity of 17 to 71 by axis. Of three sites it is on the one that is lowest at a charge of +1, by 0.20 and 0.46 eV in PBEsol. Its other charges were started only there, and on another site its levels may differ.", "Only the nearest neighbours are listed, so longer bonds may be left out.", "A shallow level's depth isn't the hybrid's own, since the model takes its mass and permittivity from the study in r²SCAN.", "The remaining notes are on the crystal's structure and ground state.", "The gap of an oxide of Zn, Cd, In or tetravalent Sn in r²SCAN is often half the real one."], "caution": "Some of these results are doubtful; see the notes after them.", "structure": {"cell": {"a": 3.233, "b": 4.614, "c": 6.56}, "sites": [["Mg", "1a", 0, 0, 0], ["Cd", "1c", 0, 0, 0.5], ["Cd", "2t", 0.5, 0.5, 0.2448], ["O", "1e", 0, 0.5, 0], ["O", "1g", 0, 0.5, 0.5], ["O", "2s", 0.5, 0, 0.2247]], "relaxed_in": "r²SCAN", "starting_structure": "a calculated one from the Open Quantum Materials Database"}, "values": {"host_band_gap_eV": 1.29, "stable_charges": [1, 0], "further_charges_may_be_stable": true, "transition_levels": [{"charges": "+1/0", "above_valence_band_eV": 1.29, "below_conduction_band_eV": 0.0, "kind": "shallow donor"}]}, "ground_state": {"method": "r²SCAN", "program": "our DFT code", "energy_above_hull_meV_per_atom": 66, "magnetic_order": "none"}, "notes_on_the_results": {"notes": ["VASP then ran HSE06 on two of the defect's structures and on the perfect cell, with the atoms held. Those are the states that were stable in r²SCAN or might become so, and the hybrid hasn't tested any other charge. The valence-band top is the perfect cell's highest level, moved by r²SCAN's step from its k-point to the true top, and the gap of 1.3 eV is HSE06's by our DFT code.", "As the Fermi level rises through the gap, the defect's charge goes from +1 to 0. (+1/0) is shallow: no deeper state of its electron was found, and a hydrogen-like model with a calculated band mass of 0.19 free-electron masses binds it by under 0.01 eV. No negative state was found to be stable in the gap.", "Counting from the valence-band top, the study from r²SCAN's energies, in the same gap, has (+1/0) shallow, under 0.01 eV from the conduction-band bottom by a hydrogen-like model.", "At a charge of +1, it has 2 Mg at 2.50 Å and 4 Cd at 2.53 to 2.61 Å, where O had 2 Mg at 2.19 Å and 4 Cd at 2.31 to 2.42 Å.", "In HSE06 some of the charge is in a band at a charge of 0, so that state is left out.", "At a charge of −1 the extra electrons spread widely from each of the search's usual starting structures that settled in PBEsol, whose conduction band lies too low. So four distorted starting structures were relaxed again at a k-point where that band lies 1.06 eV higher. None gave a settled structure with those electrons localised in the gap. A DX centre isn't ruled out.", "These further numbers aren't settled. A state at a charge of 0 isn't counted, since some of the charge is in a band. If it is counted, then by HSE06's own states, at +1 and 0, (+1/0) lies 0.80 eV inside the conduction band. The energy of so spread an electron depends on the cell. At its one k-point, the perfect crystal's lowest empty level lies 0.98 eV above the conduction-band bottom, and the electron gains up to 0.13 eV by exchange with itself.", "Another form of this crystal is 5 meV per atom lower, so this one may be unstable to a distortion that this supercell can't hold."], "on_the_method": {"known_error": "Twenty donors' levels were 0.13 eV from measured ones on average, but the eight deeper than 0.1 eV were 0.3 off and the worst 1.2."}}, "run_times": {"this_property": ["Our DFT code, r²SCAN single point (8 atoms, 96 k-points): 7 s on 4 vCPUs (Intel Xeon).", "Our DFT code, HSE06 single point with band energies (8 atoms, 144 k-points, bands at 3 k-points): 56 s on 16 vCPUs (Intel Xeon).", "Our DFT code, r²SCAN single point with band energies (8 atoms, 250 k-points, bands at 4 k-points): 12 s on 4 vCPUs (Intel Xeon).", "Our DFT code, r²SCAN DFPT Γ-point phonons, permittivity and Born charges with their ground state (8 atoms, 360 k-points, further k-points of its own for the field's response): 77 s on 16 vCPUs (Intel Xeon).", "Our DFT code, r²SCAN DFPT Γ-point phonons with their ground state (8 atoms, 1,540 k-points): 74 s on 16 vCPUs (Intel Xeon).", "pydefect, finite-size charge corrections, 12 runs: 2 to 3 s each on 4 vCPUs (AMD EPYC), summing to 34 s.", "Its runs, timed or not, include those on the perfect crystal, and the semilocal search for the defect's structures."]}}